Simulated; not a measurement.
{"formula": "LaPt2Sn", "space_group": "P6_3/mmc", "property": "optical response and colour of a metal", "method": {"name": "r²SCAN", "program": "dft", "known_error": "In our tests on 21 metals, its reflectance near 633 nm missed the measured one by 4 percentage points in the median, but by 19 to 28 in copper, TiN and AuAl₂, and in an earlier test by 38 in VN."}, "notes": ["The spectrum is that of independent particles, without local fields or spin–orbit coupling. The free electrons' damping isn't calculated, but taken as 0.1 eV. The transitions between bands are smeared by 0.1 eV, and their lifetimes, which would smooth peaks and dips, are left out.", "A reflectance is a flat surface's at normal incidence, and the colour is that of its mirror reflection in daylight. They and ε are means over polarisations. The film is free-standing and has that mean ε, and the sunlight is AM1.5G. The sphere is far smaller than the wavelength, and a value for a range is a mean over photon energy. The dip is the lowest clear local minimum from 390 to 750 nm, and its place is only rough.", "r²SCAN misplaces the f levels of La, so the transitions from or to them are unreliable.", "The lowest plasmon is taken as the first energy at which ε₁ rises through zero with an ε₂ under 2, or under 5 if that zero is sharp. The strongest peak of energy loss can lie far higher. Over 8 eV ε₁ often grazes zero, so the plasmon can be many eV wide, and another zero could have counted. Its energy hasn't been tested against measurement."], "structure": {"cell": {"a": 4.605, "c": 9.662}, "sites": [["La", "2c", "1/3", "2/3", 0.25], ["Pt", "4f", "1/3", "2/3", 0.5768], ["Sn", "2a", 0, 0, 0]], "relaxed_in": "r²SCAN", "starting_structure": "a calculated one from the Open Quantum Materials Database"}, "values": {"unscreened_plasma_energy_of_free_electrons_eV": 5.29, "least_unscreened_plasma_energy_over_polarisations_eV": 4.36, "polarisation_of_plasmon_and_onset": "across c", "lowest_plasmon_eV": 12.56, "interband_onset_eV": null, "reflectance_percent": {"450 nm": 39, "550 nm": 33, "633 nm": 49, "650 nm": 51}, "permittivity_at_633_nm": {"ε1": -2.2, "ε2": 9.0}, "dip_in_reflectance": {"wavelength_nm": 560, "reflectance_percent": 32}, "interband_ε2": {"0.5 eV": 59, "0.75 eV": 27, "1 eV": 19, "1.25 eV": 12, "1.5 eV": 9.5, "2 eV": 8.1, "3 eV": 10, "5 eV": 8.6}, "plasmonic_quality_−ε1/ε2_at_633_nm": 0.24, "colour_CIELAB": {"L*": 67, "a*": 9, "b*": -2, "C*": 9}, "sunlight_absorbed_by_an_opaque_piece_percent": 43, "daylight_through_a_10_nm_film_percent": 46, "width_of_hyperbolic_range_eV": 0.0, "absorption_of_a_small_sphere_in_water_um2_per_um3": {"400 to 700 nm": 21, "700 to 1350 nm": 8.1}, "mean_interband_ε2_from_800_to_2500_nm": 22}, "ground_state": {"method": "r²SCAN", "program": "dft", "energy_above_hull_meV_per_atom": 55, "magnetic_order": "none"}, "notes_on_the_results": {"notes": ["The free electrons' plasma energy is 5.29 eV (5.7 across c and 4.4 along c). The plasmon is given for light polarised across c, where the crystal conducts best. That polarisation's ε₁ first rises through zero at 2.10 eV, but with an ε₂ of 6.3 that is too damped to count as a plasmon. The lowest zero that is sharp, or has little loss, is the plasmon at 12.56 eV.", "Up to 8 eV, the mean ε₂ of the transitions between bands has a local peak of 11 at 4.1 eV. For light polarised across c, the ε₂ of the transitions between bands is already over 1 at 0.3 eV, the lowest energy that is looked at, so no onset is given. A clear window, in which it stays under 1 just above the plasmon, is looked for only where the plasmon lies under 5 eV.", "At 633 nm, by axis, ε is −3.5 + 6.9i across c and 0.60 + 13i along c. Depending on the polarisation, it reflects 50% across c and 46% along c, a contrast of 4 points.", "Between 0.5 and 5 eV, a small sphere of it in water absorbs with its most prominent peak at 2.04 eV, where its cross-section for each volume is 27 μm² per μm³ and ε is −1.6 + 6.3i for the polarisation that absorbs most. By 5 eV that cross-section has risen further, to 47. The sphere's plasmon needs ε₁ near −3.5 and a small ε₂.", "From 1.46 eV to 1.99 eV, ε₁ is negative for one polarisation and positive for another, and that is the widest of several such stretches. But to count as hyperbolic it has to be larger in size than ε₂ in both, and no such range is 0.05 eV wide. Within that stretch it comes nearest at 1.73 eV, where ε is −7.6 + 9.2i across c and 3.9 + 11i along c."]}, "run_times": {"this_property": ["r²SCAN single point with independent-particle optics (8 atoms, 500 k-points, 157 bands, k·p interpolation between the k-points): 1.7 min on 4 vCPUs (Intel Xeon)."]}}